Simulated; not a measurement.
{"formula": "BiAl2Te4", "space_group": "I4/m", "property": "electric field gradients and quadrupole couplings", "method": {"name": "r²SCAN+rVV10", "program": "dft", "known_error": "In our tests on 74 crystals, none a known magnet or with a U, 83 quadrupole couplings lay typically 10% from the measured ones, but small ones can be far off, and in four salts with nearly degenerate d orbitals Fe's Mössbauer splittings were mostly 1.6 to 3 times too large."}, "notes": ["The gradients are for atoms at rest. Vzz is the tensor's principal value of largest size. A coupling is the size of eQVzz/h, for the isotope's tabulated quadrupole moment Q (Stone, IAEA, INDC(NDS)-0833, 2021, and for Bi arXiv:2503.19488). The gradients are calculated with harder PAW data than usual, which can change the gradients at elements other than Bi by about a tenth.", "Spin–orbit coupling is left out, which can move the gradients at and beside Bi and Te. In our tests it moved some heavy elements' by next to nothing, and Bi's in Bi₂Se₃ by over half.", "The gradients are those of the magnetic state, whose order, uneven filling of the orbitals or slight distortion can give a site a gradient or an asymmetry that the structure's symmetry forbids. Where it makes a site's atoms differ, the largest is given. An NQR line leaves out the hyperfine field of that order, which would split it.", "The remaining notes are on the crystal's structure and ground state.", "The ground state's two gaps alone don't show whether spin–orbit coupling has inverted the bands.", "Without spin–orbit coupling, the gap in r²SCAN+rVV10 of a compound of Pb, Bi or Po can be far wider than the real one, as it is in PbTe and Bi₂Te₃.", "With spin–orbit coupling a gap in r²SCAN+rVV10 is usually too narrow, unless the bands are inverted, so it needn't be nearer the real one than the gap without.", "r²SCAN+rVV10 can choose the wrong magnetic order, or give one to a crystal that really has none."], "caution": "The crystal's structure or ground state is in some doubt; see the notes after the results.", "values": {"sites": {"Bi": {"Vzz_1e21_V_per_m2": -64.6, "asymmetry": 0.0, "Vzz_axis": "along c", "isotope": "209Bi", "quadrupole_coupling_size_MHz": 659, "highest_NQR_line_MHz": 110}, "Al": {"Vzz_1e21_V_per_m2": -0.37, "asymmetry": 0.03, "isotope": "27Al", "quadrupole_coupling_size_MHz": 1.31, "highest_NQR_line_MHz": 0.392}, "Te": {"Vzz_1e21_V_per_m2": -12.7, "asymmetry": 0.37}}}, "structure": {"cell": {"a": 8.258, "c": 6.788}, "sites": [["Bi", "2a", 0, 0, 0], ["Al", "4d", 0, 0.5, 0.25], ["Te", "8h", 0.1828, 0.3371, 0]], "relaxed_in": "r²SCAN+rVV10", "starting_structure": "a calculated one from the Alexandria database"}, "ground_state": {"method": "r²SCAN+rVV10", "program": "dft", "energy_above_hull_meV_per_atom": 85, "magnetic_order": "antiferromagnetic"}, "notes_on_the_results": {"notes": ["By Löwdin's projections, Bi's p orbital along the axis of Vzz holds 1.05 electrons, and the two across it 0.80 each on average. These counts move charge from anions to cations, so they compare only between sites with like neighbours, and to about 0.03 electron. In our tests such counts followed large changes of a gradient, but not always those of about 10%.", "The remaining notes are on the crystal's structure and ground state.", "The crystal lies 85 meV per atom above another structure of this formula, one built by analogy with a form of BiAl₂Se₄, in space group P4/nnc.", "A non-collinear magnetic order, of which none was calculated, is likely to be lower."]}, "run_times": {"this_property": ["r²SCAN+rVV10 single point with electric field gradients (14 atoms, 108 k-points, spin-polarised, 800 eV cutoff): 2.2 min on 16 vCPUs (Intel Xeon).", "r²SCAN+rVV10 single point (14 atoms, 108 k-points, spin-polarised): 54 s on 16 vCPUs (Intel Xeon).", "Together these used 50 vCPU-minutes."]}}